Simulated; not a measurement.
{"formula": "YbFe2O4", "space_group": "C2/m", "property": "a calculation that gave no result", "of": {"calculation": "small strains"}, "method": {"name": "small strains, for the crystal as relaxed in r²SCAN+U (U = 2.5 eV on Fe)", "program": "The DFT code for the ground state"}, "notes": ["The remaining notes are on the crystal's structure and ground state.", "A real form can lie above another if it is made at high pressure or temperature. DFT can also misrank two forms, as r²SCAN puts rutile above anatase, and hcp Co above bcc.", "r²SCAN binds trivalent Yb too weakly, by about 0.6 eV for each Yb atom beyond its usual error, and divalent YbCl₂ by 0.4, in our tests against measurement. It also puts Yb's filled 4f levels too high, which narrows the gap of a compound of divalent Yb or closes it.", "r²SCAN+U can choose the wrong magnetic order, or give one to a crystal that really has none.", "With a U, an order of the d orbitals can distort a crystal far more than it really does."], "caution": "The crystal's structure or ground state is in some doubt; see the notes after the results.", "structure": {"cell": {"a": 5.996, "b": 3.456, "c": 8.594, "beta": 103.11}, "sites": [["Yb", "2a", 0, 0, 0], ["Fe", "4i", 0.2155, 0, 0.6432], ["O", "4i", 0.1293, 0, 0.3876], ["O", "4i", 0.2924, 0, 0.8727]], "relaxed_in": "r²SCAN+U (U = 2.5 eV on Fe)", "starting_structure": "a measured one from the Crystallography Open Database"}, "ground_state": {"method": "r²SCAN+U", "program": "dft", "energy_above_hull_meV_per_atom": 29, "magnetic_order": "ferrimagnetic", "kind_of_order_is_decided_in_this_method": false}, "notes_on_the_results": {"notes": ["A strained cell's electrons did not reach self-consistency.", "The remaining notes are on the crystal's structure and ground state.", "The crystal's structure is within 0.1 Å of space group R-3m.", "The crystal's relaxation began in space group R-3m with 7 atoms in the primitive cell, and didn't keep that symmetry.", "One compound that might be among its lowest competing phases, Yb₄Fe₉O₁₇ (structure by analogy, space group C2, with 30 atoms in its primitive cell), went uncalculated, so the energy above the hull may be too low.", "Another structure of this formula, one from the Materials Project in space group P2/m, lies 10 meV per atom below the crystal.", "The lowest calculated mixture of competing phases rests on the fitted energy of Fe, with which that metal's compounds are usually off by 0.1 eV for each of its atoms, and seldom by over 0.3. Alloys and other metal-rich compounds of Fe are left out in r²SCAN+U, and one of them might lower the mixture.", "The magnetic order is undecided, since the lowest states are too close to rank with confidence.", "The crystal comes out as a metal with its U, which suits insulators: a U favours moments, and an order of charges or orbitals that would open a gap can be missed."]}, "run_times": {"this_calculation": ["r²SCAN+U relaxation in a fixed cell for the elastic constants, with its SCF unconverged, 5 runs (14 atoms, 1,568 k-points, spin-polarised): 12 to 19 min each on 16 vCPUs (AMD EPYC), summing to 74 min."]}}